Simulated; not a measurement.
{"material": "amorphous Hf₀.₉Sc₀.₁O₁.₉₅ on monolayer MoS₂", "family": "amorphous insulators on monolayer channels", "design": {"channel": "MoS2", "host": "Hf", "guest": "Sc", "share": 0.1, "nitrogen": 0}, "what": "one periodic stack of amorphous Hf₀.₉Sc₀.₁O₁.₉₅ and monolayer MoS₂, with two interfaces", "formula": "Hf34Mo12Sc4H8O78S24", "method": "A stack is periodic, with one perfect trigonal prismatic sheet of 12 formula units between the two faces of a film of the insulator. The film was melted and quenched alone by the learned potential PET-MAD, with every mass set to 25 u, and four hydrogens on each face, which extra anions balance (two H₂O in an oxide). Restraints kept it within 21 Å, the anions apart, and each hydrogen on an anion near its face. That potential, with D3's dispersion, laid the sheet on the film and set the stack's height. Then r²SCAN+rVV10 relaxed its atoms for up to about eight steps at Γ, and r²SCAN at one other k-point lined up the sheet and the film's middle by the potentials at their atoms. The insulator's edges are medians over 6 cells of the glass alone, which PET-MAD quenched and r²SCAN relaxed. They are from PBE0 with 1/ε∞ of exact exchange, in one snapshot of PET-MAD's zero-point and 300 K vibrations. The sheet is cut from the 2H crystal, as r²SCAN+rVV10 relaxes that. Its edges are the free sheet's in HSE06, each moved as spin–orbit coupling moves r²SCAN's. The code is our DFT code, but for the crystal, the spin–orbit shifts and the glass's ε∞, which are VASP's.", "check_against_measurements": {"summary": "This method failed its check, against 20 barriers for holes by photoemission on MoS₂ and WS₂ of one or more layers. A change of insulator was 1.31 eV off (root mean square), where 0.5 was allowed and predicting no change gives 1.28. The values were 1.0 eV off, and the worst, one each of TiO₂ and ZnO, 2.5 eV. Three changes of channel on silica were 0.95 eV off, against 0.57. Six conduction edges by internal photoemission were from 0.4 eV too low to 1.4 eV too high. These figures are from before hydrogen was tethered to the anions in the melt. The channel's gap, which the barrier for electrons subtracts, is unchecked, as are the density, the permittivity and the bonds.", "properties": {}}, "caveats": ["The barriers rest on the dipoles of the film's faces, which the potential and the assumed amount of hydrogen set, and the standard errors leave that out. The potential feels no long-range field, and nothing keeps a film unpolarised. So a stack's barriers are for the film's middle, between faces whose own can differ by 2 eV. An insulator that is grown on a sheet may meet it quite differently, and its screening of the sheet's gap isn't included.", "A stack has a gap if r²SCAN gives it over 0.3 eV at its one k-point. The others are averaged in, and the mean is unsound if they are the majority.", "By our own rule, a cell is partly crystallised if its cations' strongest Bragg peak is over half a perfect crystal's. Glassy ones have 0.15 to 0.4 of it, and some lie between.", "The hybrid's gaps of these glasses can miss those of real films by about 2 eV either way. Silica's is 9.9 eV against a measured 8.9 (Afanas'ev and Stesmans, 2000).", "The quick quench leaves defects in some films, such as molecules of water, or silicon with under four anions."], "against_photoemission": "This very pair wasn't compared. In the check's HfO₂ on multilayer MoS₂, the barrier for holes is 0.19 eV above the median of 2 series of measurements (whose values span 0.2 eV). This design may miss by another amount.", "this_stack": {"electron_barrier_ev": 2.454, "hole_barrier_ev": 1.518, "r2scan_gap_at_one_k_point_ev": 2.132}, "mean_of_all_stacks": {"electron_barrier_ev": 2.398, "hole_barrier_ev": 1.575, "percent_with_a_gap": 100.0}, "partly_crystallised": false, "strongest_bragg_peak_of_the_cations": 0.292, "closest_pair_across_without_hydrogen": {"atoms": "S–O", "angstrom": 3.0}, "hydrogens_on_no_anion": 0, "oxygens_with_two_or_more_hydrogens": 0, "quench_ps": 14.7, "structure_from_learned_potential": {"lattice_angstrom": [[11.0, 0.0, 0.0], [-5.5, 9.526, 0.0], [0.0, 0.0, 25.166]], "sites_fractional": [["Mo", 0.1683, 0.6636, 0.061], ["S", 0.8347, 0.3312, 0.9986], ["S", 0.8336, 0.3303, 0.122], ["Mo", 0.3347, 0.9974, 0.0595], ["S", 0.0033, 0.6642, 0.9996], ["S", 0.0008, 0.6646, 0.1223], ["Mo", 0.1673, 0.1655, 0.0594], ["S", 0.8334, 0.8302, 0.9982], ["S", 0.8342, 0.8312, 0.1218], ["Mo", 0.3333, 0.4964, 0.0607], ["S", 0.0003, 0.1647, 0.9981], ["S", 0.001, 0.1642, 0.1216], ["Mo", 0.5004, 0.8306, 0.0604], ["S", 0.1676, 0.4975, 0.999], ["S", 0.1669, 0.4966, 0.1226], ["Mo", 0.4997, 0.3302, 0.0602], ["S", 0.1669, 0.9973, 0.9978], ["S", 0.1664, 0.9979, 0.1199], ["Mo", 0.667, 0.6638, 0.0604], ["S", 0.3344, 0.3318, 0.9983], ["S", 0.3333, 0.3297, 0.122], ["Mo", 0.8344, 0.9977, 0.06], ["S", 0.4999, 0.6633, 0.9987], ["S", 0.5004, 0.664, 0.1223], ["Mo", 0.6673, 0.1644, 0.06], ["S", 0.3336, 0.8291, 0.9984], ["S", 0.3343, 0.8319, 0.1222], ["Mo", 0.834, 0.497, 0.0606], ["S", 0.5013, 0.1649, 0.9979], ["S", 0.5007, 0.1643, 0.1216], ["Mo", 0.9997, 0.8298, 0.0598], ["S", 0.6668, 0.4971, 0.9988], ["S", 0.6664, 0.497, 0.1222], ["Mo", 0.0008, 0.3307, 0.0604], ["S", 0.6673, 0.9973, 0.9985], ["S", 0.668, 0.9984, 0.1217], ["O", 0.2573, 0.1386, 0.8299], ["O", 0.3008, 0.1906, 0.709], ["O", 0.0551, 0.4367, 0.4557], ["Hf", 0.9327, 0.6714, 0.3506], ["O", 0.0095, 0.0007, 0.4512], ["O", 0.2123, 0.3833, 0.7826], ["O", 0.6749, 0.0767, 0.7276], ["Hf", 0.0723, 0.6003, 0.5135], ["O", 0.9455, 0.9284, 0.5467], ["O", 0.2464, 0.0939, 0.5251], ["O", 0.2575, 0.4005, 0.2665], ["Hf", 0.5645, 0.1361, 0.4271], ["O", 0.1743, 0.8137, 0.8572], ["O", 0.0867, 0.6218, 0.3698], ["O", 0.0665, 0.687, 0.5863], ["O", 0.7652, 0.1644, 0.6014], ["Hf", 0.7761, 0.2233, 0.5221], ["Hf", 0.2521, 0.4741, 0.4654], ["Sc", 0.2386, 0.8078, 0.405], ["Hf", 0.6058, 0.7013, 0.6764], ["O", 0.2689, 0.345, 0.5233], ["O", 0.7258, 0.8147, 0.7365], ["O", 0.2552, 0.6921, 0.465], ["O", 0.1111, 0.8128, 0.4981], ["Hf", 0.4411, 0.2674, 0.5538], ["O", 0.9116, 0.1421, 0.8054], ["O", 0.3926, 0.0224, 0.7552], ["O", 0.2024, 0.2681, 0.4305], ["O", 0.0502, 0.7266, 0.7512], ["O", 0.7872, 0.2965, 0.4405], ["Sc", 0.103, 0.1298, 0.6656], ["O", 0.0152, 0.4785, 0.8411], ["Hf", 0.1921, 0.9548, 0.2989], ["Hf", 0.0823, 0.1419, 0.5173], ["O", 0.4567, 0.8965, 0.4137], ["Hf", 0.2162, 0.9193, 0.5701], ["O", 0.9021, 0.6134, 0.4397], ["O", 0.5916, 0.3397, 0.4109], ["O", 0.725, 0.6184, 0.3514], ["O", 0.6146, 0.0449, 0.4876], ["Hf", 0.7959, 0.97, 0.5848], ["O", 0.2855, 0.0477, 0.2336], ["O", 0.5982, 0.2534, 0.5106], ["Hf", 0.6213, 0.3993, 0.3348], ["O", 0.0469, 0.3223, 0.3494], ["O", 0.8971, 0.4728, 0.6552], ["O", 0.7123, 0.704, 0.4526], ["Hf", 0.4695, 0.8335, 0.4884], ["O", 0.8046, 0.3352, 0.7617], ["Hf", 0.5223, 0.9266, 0.3282], ["O", 0.4469, 0.6109, 0.5942], ["O", 0.2197, 0.5803, 0.6433], ["Hf", 0.822, 0.5946, 0.6117], ["O", 0.416, 0.0916, 0.5974], ["Hf", 0.5982, 0.1918, 0.7705], ["O", 0.4352, 0.7201, 0.7011], ["Hf", 0.243, 0.3537, 0.3413], ["O", 0.8894, 0.1277, 0.5187], ["O", 0.6246, 0.1207, 0.355], ["O", 0.1725, 0.0048, 0.635], ["O", 0.8677, 0.4406, 0.5304], ["Hf", 0.2811, 0.5197, 0.7165], ["O", 0.3627, 0.8456, 0.5536], ["Sc", 0.3084, 0.9926, 0.829], ["Hf", 0.3309, 0.2852, 0.7781], ["O", 0.3177, 0.8875, 0.327], ["O", 0.5812, 0.7896, 0.3518], ["Hf", 0.9221, 0.801, 0.4783], ["O", 0.537, 0.2776, 0.2751], ["O", 0.9397, 0.2385, 0.7052], ["O", 0.8328, 0.4569, 0.336], ["Hf", 0.9971, 0.3592, 0.7819], ["Hf", 0.0038, 0.6509, 0.8331], ["O", 0.325, 0.5312, 0.3894], ["Hf", 0.8296, 0.0301, 0.7319], ["O", 0.0052, 0.9931, 0.7388], ["O", 0.8829, 0.0032, 0.6565], ["Hf", 0.7202, 0.4534, 0.4765], ["O", 0.4616, 0.6405, 0.4747], ["O", 0.7176, 0.5905, 0.6865], ["O", 0.0904, 0.8715, 0.3839], ["O", 0.5748, 0.2221, 0.6871], ["O", 0.9684, 0.7499, 0.6607], ["Hf", 0.3566, 0.0541, 0.6767], ["O", 0.6389, 0.8472, 0.5303], ["O", 0.1821, 0.515, 0.5429], ["Hf", 0.4025, 0.7688, 0.6229], ["Hf", 0.5554, 0.6302, 0.3905], ["O", 0.1976, 0.3491, 0.6734], ["O", 0.5288, 0.1032, 0.8462], ["Hf", 0.0857, 0.6534, 0.6768], ["O", 0.5639, 0.941, 0.254], ["O", 0.0137, 0.7868, 0.2853], ["O", 0.2079, 0.1348, 0.336], ["O", 0.8651, 0.601, 0.8917], ["O", 0.3518, 0.0554, 0.4272], ["O", 0.6111, 0.8771, 0.6337], ["O", 0.3872, 0.3415, 0.6157], ["O", 0.7999, 0.6354, 0.5321], ["O", 0.6404, 0.4125, 0.6045], ["O", 0.7229, 0.7297, 0.6054], ["O", 0.1079, 0.5321, 0.7362], ["Hf", 0.7869, 0.2625, 0.6718], ["O", 0.4618, 0.5048, 0.714], ["Hf", 0.1938, 0.0843, 0.413], ["O", 0.2797, 0.8451, 0.657], ["Hf", 0.2465, 0.4173, 0.5975], ["O", 0.0827, 0.2012, 0.5928], ["Hf", 0.9053, 0.7842, 0.7303], ["Hf", 0.9576, 0.4101, 0.3854], ["O", 0.8421, 0.6872, 0.803], ["O", 0.464, 0.4421, 0.3471], ["O", 0.5303, 0.3327, 0.7754], ["O", 0.5407, 0.4487, 0.5056], ["Hf", 0.6089, 0.6487, 0.5333], ["Sc", 0.54, 0.3915, 0.6768], ["H", 0.2642, 0.0383, 0.1963], ["H", 0.195, 0.4014, 0.2403], ["H", 0.5898, 0.9552, 0.2173], ["H", 0.4619, 0.2151, 0.2519], ["H", 0.9727, 0.1164, 0.8236], ["H", 0.7609, 0.6539, 0.8253], ["H", 0.5724, 0.14, 0.88], ["H", 0.8651, 0.5447, 0.9208]]}, "structure_after_r2scan": {"lattice_angstrom": [[11.0, 0.0, 0.0], [-5.5, 9.526, 0.0], [0.0, 0.0, 25.166]], "sites_fractional": [["Mo", 0.1839, 0.698, 0.0517], ["S", 0.8502, 0.3643, 0.9896], ["S", 0.8505, 0.3646, 0.1134], ["Mo", 0.3508, 0.0308, 0.0509], ["S", 0.0176, 0.6978, 0.9897], ["S", 0.0171, 0.6982, 0.1137], ["Mo", 0.1839, 0.1985, 0.0508], ["S", 0.8499, 0.8639, 0.9892], ["S", 0.8507, 0.8646, 0.1134], ["Mo", 0.3504, 0.5311, 0.0515], ["S", 0.0169, 0.198, 0.9889], ["S", 0.0176, 0.1981, 0.1132], ["Mo", 0.5169, 0.8643, 0.0515], ["S", 0.184, 0.5316, 0.9893], ["S", 0.1836, 0.5308, 0.1136], ["Mo", 0.5168, 0.3644, 0.0516], ["S", 0.1837, 0.0308, 0.9888], ["S", 0.1836, 0.0316, 0.1121], ["Mo", 0.6835, 0.6977, 0.0516], ["S", 0.3511, 0.3653, 0.9891], ["S", 0.3498, 0.364, 0.1135], ["Mo", 0.8507, 0.0312, 0.0513], ["S", 0.517, 0.6978, 0.9895], ["S", 0.5168, 0.6976, 0.1137], ["Mo", 0.6836, 0.1978, 0.0515], ["S", 0.3504, 0.8636, 0.9892], ["S", 0.3506, 0.8649, 0.1136], ["Mo", 0.8503, 0.5316, 0.0516], ["S", 0.5174, 0.1982, 0.9892], ["S", 0.5166, 0.1972, 0.1135], ["Mo", 0.0167, 0.8638, 0.0511], ["S", 0.6829, 0.5311, 0.9899], ["S", 0.6834, 0.531, 0.1138], ["Mo", 0.0173, 0.3646, 0.0513], ["S", 0.6836, 0.0309, 0.9894], ["S", 0.6841, 0.0313, 0.1135], ["O", 0.2557, 0.1297, 0.8317], ["O", 0.298, 0.1814, 0.7112], ["O", 0.0516, 0.4278, 0.4587], ["Hf", 0.929, 0.6608, 0.3536], ["O", 0.0059, 0.9902, 0.4537], ["O", 0.2076, 0.3736, 0.7852], ["O", 0.671, 0.0677, 0.7306], ["Hf", 0.0687, 0.5906, 0.5161], ["O", 0.9402, 0.9183, 0.5494], ["O", 0.2407, 0.0834, 0.5282], ["O", 0.2509, 0.3926, 0.2699], ["Hf", 0.561, 0.1252, 0.4295], ["O", 0.1662, 0.8028, 0.8611], ["O", 0.0823, 0.6113, 0.3734], ["O", 0.061, 0.6758, 0.5894], ["O", 0.7613, 0.1554, 0.6043], ["Hf", 0.7713, 0.2135, 0.525], ["Hf", 0.2489, 0.465, 0.4675], ["Sc", 0.2362, 0.7985, 0.4068], ["Hf", 0.5992, 0.6898, 0.6793], ["O", 0.2631, 0.3349, 0.5257], ["O", 0.7227, 0.8064, 0.7381], ["O", 0.2515, 0.6833, 0.467], ["O", 0.1045, 0.8015, 0.5012], ["Hf", 0.4356, 0.2575, 0.556], ["O", 0.9065, 0.1303, 0.8084], ["O", 0.388, 0.0107, 0.7574], ["O", 0.2012, 0.2587, 0.4325], ["O", 0.046, 0.7163, 0.7538], ["O", 0.7826, 0.2859, 0.4435], ["Sc", 0.0999, 0.1206, 0.6679], ["O", 0.0186, 0.4711, 0.8439], ["Hf", 0.1876, 0.9436, 0.3004], ["Hf", 0.0772, 0.132, 0.5194], ["O", 0.4548, 0.8871, 0.4157], ["Hf", 0.2105, 0.908, 0.573], ["O", 0.896, 0.6037, 0.4422], ["O", 0.5873, 0.328, 0.4131], ["O", 0.7209, 0.608, 0.3542], ["O", 0.6099, 0.035, 0.4907], ["Hf", 0.7912, 0.9598, 0.5876], ["O", 0.2721, 0.0333, 0.2337], ["O", 0.5936, 0.2435, 0.5134], ["Hf", 0.6178, 0.3892, 0.3374], ["O", 0.045, 0.3133, 0.3532], ["O", 0.8912, 0.4622, 0.6579], ["O", 0.7074, 0.6959, 0.4553], ["Hf", 0.4655, 0.824, 0.491], ["O", 0.8, 0.3256, 0.7658], ["Hf", 0.5192, 0.9175, 0.3306], ["O", 0.4433, 0.599, 0.5979], ["O", 0.2152, 0.5699, 0.646], ["Hf", 0.8167, 0.5848, 0.6144], ["O", 0.4115, 0.0811, 0.6], ["Hf", 0.5938, 0.1822, 0.7731], ["O", 0.4292, 0.7097, 0.7038], ["Hf", 0.2407, 0.3423, 0.3445], ["O", 0.884, 0.117, 0.5214], ["O", 0.6226, 0.1108, 0.3573], ["O", 0.1674, 0.9936, 0.6378], ["O", 0.8637, 0.4312, 0.5329], ["Hf", 0.2751, 0.5094, 0.7195], ["O", 0.3572, 0.8345, 0.5559], ["Sc", 0.3018, 0.9803, 0.8305], ["Hf", 0.3276, 0.2765, 0.7802], ["O", 0.3152, 0.8787, 0.3284], ["O", 0.5778, 0.7792, 0.3532], ["Hf", 0.9156, 0.7914, 0.4817], ["O", 0.5337, 0.2652, 0.2778], ["O", 0.9344, 0.229, 0.708], ["O", 0.8289, 0.4466, 0.3387], ["Hf", 0.9928, 0.3479, 0.7851], ["Hf", 0.0012, 0.64, 0.8341], ["O", 0.3237, 0.5213, 0.3921], ["Hf", 0.8253, 0.0212, 0.7344], ["O", 0.0026, 0.9852, 0.7408], ["O", 0.8793, 0.9955, 0.659], ["Hf", 0.7153, 0.4433, 0.479], ["O", 0.4564, 0.6301, 0.4782], ["O", 0.7121, 0.5804, 0.6893], ["O", 0.0883, 0.8617, 0.3857], ["O", 0.571, 0.2119, 0.6896], ["O", 0.9636, 0.7393, 0.6637], ["Hf", 0.3523, 0.0439, 0.6788], ["O", 0.6324, 0.8358, 0.5338], ["O", 0.1814, 0.5091, 0.5456], ["Hf", 0.3976, 0.7579, 0.6252], ["Hf", 0.5525, 0.621, 0.3926], ["O", 0.1922, 0.3389, 0.6763], ["O", 0.522, 0.0967, 0.8494], ["Hf", 0.0804, 0.6422, 0.679], ["O", 0.5592, 0.9349, 0.2556], ["O", 0.0105, 0.774, 0.288], ["O", 0.2062, 0.1248, 0.3383], ["O", 0.8507, 0.5682, 0.8904], ["O", 0.3481, 0.0447, 0.43], ["O", 0.6057, 0.8663, 0.6368], ["O", 0.3795, 0.328, 0.6183], ["O", 0.7934, 0.6245, 0.5348], ["O", 0.6336, 0.4033, 0.6072], ["O", 0.7192, 0.7208, 0.6085], ["O", 0.1002, 0.5197, 0.7385], ["Hf", 0.782, 0.253, 0.6744], ["O", 0.4551, 0.4933, 0.7173], ["Hf", 0.1896, 0.0727, 0.4151], ["O", 0.2747, 0.8347, 0.659], ["Hf", 0.2407, 0.4063, 0.6001], ["O", 0.0782, 0.1913, 0.5951], ["Hf", 0.9015, 0.7762, 0.7329], ["Hf", 0.9531, 0.3992, 0.3885], ["O", 0.8471, 0.6937, 0.8085], ["O", 0.461, 0.4319, 0.3487], ["O", 0.5273, 0.3247, 0.7759], ["O", 0.5354, 0.4386, 0.5079], ["Hf", 0.6027, 0.6375, 0.5371], ["Sc", 0.5337, 0.3806, 0.68], ["H", 0.2492, 0.0379, 0.197], ["H", 0.1838, 0.4019, 0.2486], ["H", 0.5799, 0.9854, 0.2228], ["H", 0.4573, 0.2047, 0.2547], ["H", 0.9653, 0.1033, 0.8276], ["H", 0.7658, 0.6582, 0.8309], ["H", 0.5634, 0.1442, 0.8823], ["H", 0.8434, 0.4913, 0.9111]]}, "definitions": "The barrier for holes is the channel's valence edge less the insulator's, and that for electrons is the insulator's conduction edge less the channel's. By our own rule, the glass's valence edge passes over one filled level for every 20 anions, which in oxides usually puts it 0.2 to 0.7 eV under the highest, and with nitrogen can put it further. Its conduction edge passes over up to as many empty levels that are spread over fewer than ten atoms.", "run_times": ["r²SCAN and HSE06 on the channel in our DFT code, 2 runs (3 to 12 atoms): 8 to 30 s each on 16 vCPUs (AMD EPYC, Intel Xeon).", "melt, quench and vibrations of the glass with PET-MAD, 6 runs (106 atoms): 2,211 to 2,326 s each on 4 vCPUs (AMD EPYC).", "r²SCAN relaxation of the glass in our DFT code, 6 runs (106 atoms): 157 to 809 s each on 16 vCPUs (AMD EPYC, Intel Xeon).", "levels of the glass in our DFT code, once with HSE06 and twice with dielectric-dependent PBE0, 6 runs (106 atoms): 526 to 819 s each on 16 vCPUs (AMD EPYC, Intel Xeon).", "melt and quench of the film with PET-MAD, 16 runs (124 atoms): 1,875 to 2,293 s each on 4 vCPUs (AMD EPYC).", "relaxation of the sheet on the film with PET-MAD and D3, 16 runs (160 atoms): 448 to 923 s each on 4 vCPUs (AMD EPYC).", "r²SCAN+rVV10 relaxation of the stack in our DFT code, 16 runs (160 atoms): 98 to 421 s each on 16 vCPUs (AMD EPYC, Intel Xeon)."]}